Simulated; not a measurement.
{"formula": "Nd2Te3", "space_group": "Pnma", "property": "electric field gradients and quadrupole couplings", "method": {"name": "r²SCAN+rVV10", "program": "our DFT code", "known_error": "In our tests on 74 crystals, 83 quadrupole couplings of various elements lay typically 10% from the measured ones, and within 25% four times in five, though small ones can be far off."}, "notes": ["The gradients are for atoms at rest. Vzz is the tensor's principal value of largest size. A site's number counts its element's sites in the structure's order.", "Spin–orbit coupling is left out, which can move the gradients at and beside Te. In our tests it moved some heavy elements' by next to nothing, and Bi's in Bi₂Se₃ by over half.", "The remaining notes are on the crystal's structure and ground state.", "Nd is calculated as trivalent, with its 4f electrons held in the core, so their moment and levels are left out. Its PAW file is pslibrary's, regenerated with an added f projector that was set by agreement with VASP.", "The ground state leaves out spin–orbit coupling, which may narrow or close its gap.", "Without spin–orbit coupling, a narrow gap in r²SCAN+rVV10 of a compound of Sb, Te, Hg or Tl can be too wide as well as too narrow."], "caution": "The crystal's structure or ground state is in some doubt; see the notes after the results.", "values": {"sites": {"Nd1": {"Vzz_1e21_V_per_m2": null}, "Nd2": {"Vzz_1e21_V_per_m2": null}, "Te1": {"Vzz_1e21_V_per_m2": -6.69, "asymmetry": 0.4, "Vzz_axis": "towards a neighbouring Nd"}, "Te2": {"Vzz_1e21_V_per_m2": 6.32, "asymmetry": 0.2, "Vzz_axis": "at 71° to its shortest bond (to Nd)"}, "Te3": {"Vzz_1e21_V_per_m2": -6.23, "asymmetry": 0.25, "Vzz_axis": "towards a neighbouring Nd"}}}, "structure": {"cell": {"a": 12.294, "b": 4.411, "c": 11.982}, "sites": [["Nd", "4c", 0.0166, 0.25, 0.1874], ["Nd", "4c", 0.1961, 0.25, 0.4985], ["Te", "4c", 0.1193, 0.25, 0.9428], ["Te", "4c", 0.2748, 0.25, 0.1982], ["Te", "4c", 0.4569, 0.25, 0.8764]], "relaxed_in": "r²SCAN+rVV10", "starting_structure": "a measured one from the Crystallography Open Database"}, "ground_state": {"method": "r²SCAN+rVV10", "program": "our DFT code", "energy_above_hull_meV_per_atom": 0, "magnetic_order_without_4f_moments": "none"}, "notes_on_the_results": {"notes": ["In 10²¹ V/m², Vzz comes out as +4.7 (asymmetry 0.47) at Nd1 and −3.71 (asymmetry 0.46) at Nd2. That isn't given as a value, since the 4f electrons are frozen as a round shell, which leaves out their own gradient.", "By Löwdin's projections, Te1's p orbital along the axis of Vzz holds 1.56 electrons, and the two across it 1.51 each on average; Te2's p orbital along the axis of Vzz holds 1.52 electrons, and the two across it 1.55 each on average; Te3's p orbital along the axis of Vzz holds 1.58 electrons, and the two across it 1.51 each on average. These counts move charge from anions to cations, so they compare only between sites with like neighbours, and to about 0.03 electron. In our tests an imbalance of under 0.2 electron followed the gradient poorly.", "The remaining notes are on the crystal's structure and ground state.", "Learned potentials relaxed some other structures of this formula and put them higher, and DFT didn't calculate them, so one may still be lower.", "A further run in VASP shows that spin–orbit coupling may open, close or invert a gap in the ground state."]}, "run_times": {"this_property": ["Our DFT code, r²SCAN+rVV10 single point with electric field gradients (20 atoms, 72 k-points): 20 s on 16 vCPUs (AMD EPYC).", "Our DFT code, r²SCAN+rVV10 single point (20 atoms, 72 k-points): 31 s on 16 vCPUs (AMD EPYC).", "Together these used 14 vCPU-minutes."]}}